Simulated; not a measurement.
{"formula": "Ag2GeTe2S", "space_group": "Cmc2_1", "property": "point defect", "of": {"defect": "Ge vacancy"}, "method": {"name": "r²SCAN+rVV10 supercell at one k-point, searched from several starting structures in PBEsol, corrected for its size, and set against HSE06's band edges", "program": "VASP 6.6.1, with our DFT code for the band edges and the permittivity, and pydefect 0.10.1 for the correction"}, "notes": ["Each charge's spin was chosen at a k-point that splits degenerate levels, and in PBEsol unless another came close there, so a higher one may be the true one. Only the nearest neighbours are listed, so longer bonds may be left out.", "The remaining notes are on the crystal's structure and ground state.", "r²SCAN+rVV10 puts Cu's and Ag's filled d levels too high, so such a compound's gap is typically 0.6 to 1.1 eV too narrow, and can close."], "caution": "Some of these results are doubtful; see the notes after them.", "values": {"stable_charges": null, "transition_levels": null, "formation_energy_with_fermi_level_at_valence_band_top_eV": null, "formation_energy_with_fermi_level_in_mid_gap_eV": null}, "structure": {"cell": {"a": 13.102, "b": 7.352, "c": 6.824}, "sites": [["Ag", "8b", 0.1386, 0.1679, 0], ["Ge", "4a", 0, 0.355, 0.4977], ["Te", "8b", 0.1633, 0.1932, 0.3988], ["S", "4a", 0, 0.3616, 0.8517]], "relaxed_in": "r²SCAN+rVV10", "starting_structure": "a calculated one from the Alexandria database"}, "ground_state": {"method": "r²SCAN+rVV10", "program": "our DFT code", "energy_above_hull_meV_per_atom": 59, "magnetic_order": "none"}, "notes_on_the_results": {"notes": ["Charges from +2 to −4 were calculated, in a supercell of 48 atoms whose images lie 10.0 Å apart. There, at one mean-value k-point, away from Γ, VASP relaxed 49 defect structures with PBEsol, and then, with r²SCAN+rVV10, the best at each charge that the defect held. A relaxation stops, often at its first step in the second functional, once it is predicted to gain under 4 meV more in the first or 8 meV in the second, and that gain is counted. One that runs out of steps may have up to 50 meV left. The size correction (after Kumagai and Oba) uses a static permittivity of 12.4 to 16.2 by axis, from our DFT code's perturbation theory with r²SCAN. That functional gives this crystal a direct gap of only 0.48 eV, so the permittivity is a rough one, from a coarse k-mesh that avoids the points of high symmetry.", "The band edges are HSE06's, by our DFT code, 0.7 eV apart. Aligned by the mean electrostatic potential, HSE06's valence-band top lies 0.29 eV below r²SCAN+rVV10's, and its conduction-band bottom 0.16 eV above r²SCAN+rVV10's, whose gap is 0.23 eV with the supercell's settings. These values leave out spin–orbit coupling, which narrows the ground state's gap by 0.03 eV. Unless it is said below, a deep level stays put while those edges move, so its depth changes by that edge's shift.", "The defect's levels aren't settled, since at a charge of −3 and −4 the whole cell rearranged. Started from the same rearrangement, the perfect supercell gains nothing that matters in PBEsol, so the rearrangement is the defect's own, and reaches too far for this cell.", "The study goes on without counting those runs of the defect, so none of the numbers below is settled. That leaves no calculated state at a charge of −4, though one there may be stable. It may lie far lower, so any formation energy below may be far too high, and any charge beyond those that were calculated is a guess. As the Fermi level rises through the gap, the defect's charge goes from 0 to −1, then −2. (0/−1) lies 0.35 eV above the valence-band top and 0.33 eV below the conduction-band bottom. (−1/−2) lies 0.68 eV above the valence-band top and 0.00 eV below the conduction-band bottom.", "At a charge of −2, one Te atom nearby moves 1.0 Å towards the site, and then has 2 Ag at 2.71 Å and 1 Te at 2.83 Å. At a charge of −1, with one unpaired electron and 46% of the atoms' spin on two Te, its 2 nearest S (at first 2.31 to 2.42 Å away) move about 0.05 Å inwards, and its 2 nearest Te (at first 2.54 Å away) move about 0.5 Å inwards, and two Te have formed a bond of 2.76 Å. At a charge of 0, with two unpaired electrons and 40% of the atoms' spin on two Te, its 2 nearest S (at first 2.31 to 2.42 Å away) move about 0.05 Å inwards, and its 2 nearest Te (at first 2.54 Å away) move about 0.55 Å inwards, and two Te have formed a bond of 2.70 Å.", "Formation energy, not settled: 0.94 eV with the Fermi level in mid-gap (0.94 eV at the valence-band top and 0.61 eV at the conduction-band bottom), under the conditions of growth that favour the defect most, with a chemical potential, counted from the element at 0 K, of −0.14 eV for Ge, in equilibrium with elemental Te and solid GeTe from Alexandria. These energies put the crystal 59 meV per atom above its competing phases of other formulas, so it is taken as level with them, which narrows the chemical potentials' range or fixes them.", "At a charge of −1 the defect can capture a hole from the valence-band top, which frees 0.35 eV. Its luminescence isn't settled, since its levels aren't, so these numbers are only for information. The atoms then move, by 2.4 amu^½ Å in mass-weighted distance, and give 0.08 eV to phonons, so the emission peaks at 0.26 eV. Of that relaxation, 0.03 eV is the correction for the cell's size, mostly for the ions' polarisation beyond it. The motion and its forces are only those within the cell. They relax too little within the cell for the phonons' energy to be told from noise, but by a classical estimate the band is 0.16 eV wide at half its height at 300 K. As it came, that energy is 17 meV, for a Huang–Rhys factor of 5.1, which is only for information. The two states' parabolas cross 0.21 eV up, which is the classical barrier to capture without light. Any error in HSE06's gap passes into these energies.", "At a charge of 0 and −3 at least one starting structure didn't settle, or rearranged the whole cell, and is left out. At a charge of −2 or above, the vacancy's holes can bond the anions around it in many ways. So further starting structures brought those anions together, or moved one towards the empty site. The most promising new structures, if any, were also relaxed in r²SCAN+rVV10, and count where it finds them clearly lower. A still lower one isn't ruled out. The spin isn't settled, since with no unpaired electrons the charge of 0 lies only about 0.01 eV higher than with two. That near the conduction-band bottom, and at so high a charge, (−1/−2) may not lie in the gap at all, given the error of the correction for the cell's size.", "These further numbers aren't settled. States at a charge of −3 and −4 aren't counted, since the whole cell rearranged. If they are counted, then by r²SCAN+rVV10's own states, at +2, +1, 0, −1, −2, −3 and −4, (−1/−3) lies 0.06 eV below the conduction-band bottom, and the uncounted state at a charge of −4 misses being stable by 0.01 eV. A carrier in a wide orbital is counted from its band edge there, and moves with it from r²SCAN to HSE06. The energy of so spread a hole depends on the cell. At its one k-point, the perfect crystal's highest filled level lies 0.20 eV below the valence-band top."], "on_the_method": {"known_error": "This sort of defect wasn't checked systematically, but donors' levels deeper than 0.1 eV were 0.4 eV from measured ones on average, and anion vacancies' 0.6 eV; formation energies were 0.5 eV off for Schottky and Frenkel pairs, nearly all in halides, and a like calculation of neutral oxygen vacancies was 0.8 eV off."}}, "run_times": {"this_property": ["Our DFT code, r²SCAN single point, 2 runs (12 atoms): 17 s (36 k-points) and 28 s (120 k-points) on 4 vCPUs (AMD EPYC).", "Our DFT code, r²SCAN single point with band energies, 2 runs (12 atoms, 72 k-points): 29 s (bands at 22 k-points) and 3.0 min (bands at 86 k-points) on 4 vCPUs (AMD EPYC).", "Our DFT code, HSE06 single point with band energies, 2 runs (12 atoms, 48 k-points): 3.8 min (bands at 4 k-points) and 3.8 min (bands at 5 k-points) on 16 vCPUs (AMD EPYC).", "Our DFT code, HSE06 single point (12 atoms, 48 k-points): 2.4 min on 16 vCPUs (AMD EPYC).", "Our DFT code, r²SCAN single point with band energies (12 atoms, 64 k-points, bands at 4 k-points): 19 s on 4 vCPUs (AMD EPYC).", "Our DFT code, r²SCAN DFPT permittivity and Born charges with their ground state (12 atoms, 36 k-points): 4.6 min on 16 vCPUs (AMD EPYC).", "Our DFT code, r²SCAN DFPT Γ-point phonons with their ground state (12 atoms, 36 k-points): 36 min on 16 vCPUs (AMD EPYC).", "pydefect, finite-size charge corrections, 47 runs: 2 to 3 s each on 4 vCPUs, summing to 1.7 min.", "Its runs, timed or not, include those on the perfect crystal, and any on an element, but not those behind its hull of competing phases."]}}